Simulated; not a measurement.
{"property": "hyperfine couplings of a paramagnetic defect, as ESR and ENDOR would see them", "host": "α-Al₂O₃", "formula": "Al2O3", "defect": "Ga on a site of Al next to Hf on a site of Al", "symbol": "Ga_Al–Hf_Al", "charge": 0, "spin_S": "1/2", "method": "Every coupling is calculated by DFT, and not measured, in the plane-wave PAW program VASP 6.6.1 (a patched build), with the tensors as in Szász, Hornos, Marsman and Gali (Phys. Rev. B 88, 075202). Each is under its method's name: the screened hybrid HSE06; DD-PBE0, an unscreened hybrid with a share of 1/ε∞ = 0.322 of exact exchange (with ε∞ from r²SCAN in our DFT code); the meta-GGA r²SCAN; or the GGA PBEsol. With less exact exchange a trapped carrier tends to spread further. The cell has 190 sites, on r²SCAN's lattice from our DFT code, with the Γ point alone, a cutoff of 405 eV and the PAW files Al_GW, Ga_d_GW, Hf_sv and O. The starting structure and the spin came from an earlier search over sites, shapes and spins, in r²SCAN and HSE06 in our DFT code. HSE06 relaxed it at that spin, aiming at forces under 0.05 eV/Å. Each method was then made self-consistent at that one structure and spin, from HSE06's orbitals. The contact term includes VASP's perturbative term for the core's polarisation at O, which VASP finds with a GGA's potential in every method. It leaves out the frozen core's polarisation at Al, Ga and Hf. No quadrupole coupling is given for Hf, as the field gradient there depends too much on the PAW file or on spin–orbit coupling. The calculation is scalar-relativistic, with no spin–orbit coupling, and so has no g shift and no orbital term. It has no vibrations either. Nuclear spins, moments and abundances are from EasySpin's table, after Stone (IAEA INDC(NDS)-0658 and 0650).", "lab_check": "Couplings of a host's own d metal, or of a guest like it, with spin in its d shell are hardly checked, and may be as poor as those of other transition metals. For transition-metal guests' own nuclei, the method missed its check against 28 measured couplings: HSE06's median error in a coupling's size was 39%, with 8 within 30%. DD-PBE0's was 39%, r²SCAN's 51% and PBEsol's 48%. Even the 16 d³ and d⁵ ions of V to Fe, which have little orbital moment, were all too small in size in HSE06, by 30 to 57%. The 5 d⁷ and d⁸ ions of Co, Ni and Cu, whose orbital term is left out, were all too large, by 15 to 216%. For nuclei other than transition-metal guests' own, the method passed its check against 73 measured couplings of 45 centres: HSE06's median error in a coupling's size was 7%, with 65 within 30%. DD-PBE0's was 7%, r²SCAN's 10% and PBEsol's 19%. HSE06's median error in 16 measured quadrupole couplings' sizes was 8%, and 58 of 71 centres had the point group of their source's model. Signs weren't checked, and many of the measured values were read from abstracts or from others' tables. Another 8 measured centres have no finished calculation.", "known_error": "In tests in HSE06 on a few centres, the largest coupling of the atom with the most spin changed by up to 7% in a cell twice as large (5 centres, in SiC, AlN, Si₃N₄ and HfO₂), by up to 3% with a higher cutoff and finer grids (9 centres), and by under 1% when relaxed further (10). In the first two of those tests, weaker couplings changed by up to 11% and 6%. All of those were at the Γ point. For five more centres in smaller cells of InGaZnO₄, In₂O₃ and ZnO, three of them at a mean-value point, the higher cutoff and finer grids changed none by over 4%. In narrower gaps the spin reaches further, and the errors are larger: for Se⁺ in Si, in PBEsol, 512 sites on a mesh changed the nearest Si's coupling by about 20%, and a weaker one by over a factor of two. Each PAW file was tested on a few small radicals or free ions, against all-electron X2C in PySCF in the same functional, with the coupling's operator by our own code. Each isotope below has VASP's error in a for the worst test with s-like spin, and for the worst with pure p or d spin, whose a comes from polarisation alone, where there was such a test. Those errors are percentages of the all-electron HSE06 value, and a positive one lies on the side away from zero. With p or d spin, much of r²SCAN's and PBEsol's difference from HSE06 in a is this error in the core's treatment, so b and the atoms' spins compare the functionals more fairly. The field gradients weren't tested in that way. Quadrupole couplings of B, Zn, Ga, Ge and In may be somewhat off. Searching 61 defects again, with three times the random moves, found a lower state at 7 of their 183 stable charges (4%).", "definitions": "Couplings are for H = S·A·I, with the state's whole spin S, and include the sign of the isotope's magnetic moment. The isotropic part a is the contact term. The axial part b is half of the dipolar principal value of largest size, so an axial tensor has a + 2b along its axis and a − b across it. At g = 2, 28.0 MHz splits a line by 1 mT. Vzz is the electric field gradient's principal value of largest size, and η is |Vxx − Vyy|/|Vzz|. In the methods other than HSE06, b and Vzz are from the principal values whose axes lie nearest to HSE06's. An atom's spin is the net spin, in electrons, of all the space that is nearer to it than to any other atom, so a vacancy's is shared among its neighbours. The parts by angular momentum are those within its PAW sphere, which misses much of a diffuse orbital and can take in some of a neighbour's. Places are in Å from the defect's middle. They and the axes are in the Cartesian frame of the primitive cell below. A small v is a vacancy.", "notes": ["In the search this charge was never the lowest, at any Fermi level in the gap, so it would be seen only out of equilibrium, as after light or irradiation.", "Spin lies in the d shell of Hf. Except in high-spin d⁵ and octahedral d³, the missing orbital term can change its couplings by up to a factor of three, or even their sign.", "The quadrupole coupling of Al may be somewhat too small, through its PAW file."], "structure_in_HSE06": {"in_words": "One Ga lies on a 6-fold site of Al, with 6 O at 1.87 to 2.42 Å. One Hf lies on a 6-fold site of Al, with 6 O at 2.04 to 2.09 Å. Those two atoms are 2.67 Å apart.", "atoms_as_element_x_y_z_spin": ["Ga 0.00 0.00 -1.33 0.33", "Hf 0.00 0.00 1.33 0.22", "O -0.98 1.46 -1.96 0.03", "O -0.77 -1.58 -1.96 0.03", "O 1.76 0.12 -1.96 0.03", "O 0.89 -1.53 0.31 0.10", "O -1.77 0.00 0.31 0.10", "O 0.88 1.53 0.31 0.10", "O 1.77 -0.13 2.44 0.01", "O -1.00 -1.46 2.44 0.01", "O -0.77 1.60 2.44 0.01"]}, "spin_on_all_atoms_by_element": {"HSE06": {"Al": 0.02, "Ga": 0.33, "Hf": 0.22, "O": 0.43}, "DD-PBE0": {"Al": 0.01, "Ga": 0.34, "Hf": 0.22, "O": 0.43}, "r²SCAN": {"Al": 0.02, "Ga": 0.33, "Hf": 0.21, "O": 0.44}, "PBEsol": {"Al": 0.03, "Ga": 0.31, "Hf": 0.2, "O": 0.47}}, "isotopes": {"⁶⁹Ga": {"I": "3/2", "γ/2π_MHz/T": 10.248, "Q_barn": 0.171, "natural_abundance_percent": 60.108, "tests_on_radicals": {"with s-like spin": {"all_electron_a_in_HSE06_MHz": 1783, "VASP's_error_percent": {"HSE06": -1, "r²SCAN": -3, "PBEsol": 0}}, "with pure p spin": {"all_electron_a_in_HSE06_MHz": -310, "VASP's_error_percent": {"HSE06": 22, "r²SCAN": 31, "PBEsol": 5}}, "VASP's_error_in_b_in_HSE06_percent": -2}}, "¹⁷⁷Hf": {"I": "7/2", "γ/2π_MHz/T": 1.728, "Q_barn": 3.37, "natural_abundance_percent": 18.6, "tests_on_radicals": {"with pure d spin": "none", "with s-like spin": {"all_electron_a_in_HSE06_MHz": 511, "VASP's_error_percent": {"HSE06": 10, "r²SCAN": 10, "PBEsol": 12}}, "VASP's_error_in_b_in_HSE06_percent": -7}}, "¹⁷O": {"I": "5/2", "γ/2π_MHz/T": -5.774, "Q_barn": -0.0256, "natural_abundance_percent": 0.038, "tests_on_radicals": {"with s-like spin": {"all_electron_a_in_HSE06_MHz": -275, "VASP's_error_percent": {"HSE06": 3, "r²SCAN": 15, "PBEsol": 6}}, "with pure p spin": {"all_electron_a_in_HSE06_MHz": -58.8, "VASP's_error_percent": {"HSE06": 5, "r²SCAN": 69, "PBEsol": 19}}, "VASP's_error_in_b_in_HSE06_percent": 2}}, "²⁷Al": {"I": "5/2", "γ/2π_MHz/T": 11.103, "Q_barn": 0.1466, "natural_abundance_percent": 100.0, "tests_on_radicals": {"with s-like spin": {"all_electron_a_in_HSE06_MHz": 640, "VASP's_error_percent": {"HSE06": -1, "r²SCAN": -5, "PBEsol": 0}}, "with pure p spin": {"all_electron_a_in_HSE06_MHz": -118, "VASP's_error_percent": {"HSE06": 4, "r²SCAN": 11, "PBEsol": -4}}, "VASP's_error_in_b_in_HSE06_percent": 0}}}, "about_the_shells": "No symmetry was imposed on the runs. The approximate point group has those of the crystal's operations that keep the nearby atoms within 0.07 Å (0.2 Å in a flexible network, if its bonds match), and the main spins and their couplings within 15%, in HSE06 or on a mesh if one was run. Spins and tensors are averaged over it, since the supercell and its k-point often have less symmetry than the defect. Where they split like nuclei by more than that, the group found is too low. A shell is the nuclei of one element that lie about as far from the defect's middle and whose principal values match within about 5% of the largest, by symmetry or by chance. Its values are their mean, and its place, neighbours and axis are those of one of them. Only the defect's own atoms, those with the most spin and the most strongly coupled are given, and none that lies nearly as close to the defect's image in the next cell. The values are for one frozen structure, whose spin can be gathered on fewer atoms than ESR finds. A real centre that hops or tunnels between like distortions shows their average, and one on another of the host's sites may differ.", "approximate_point_group": "C3", "shells": [{"nucleus": "⁶⁹Ga", "count": 1, "role": "the defect's own and the one with the most spin in HSE06", "place_Å": "0.00 0.00 -1.33", "neighbours": "3 O at 1.87 Å", "spin_on_each_atom": {"HSE06": 0.332, "DD-PBE0": 0.335, "r²SCAN": 0.329, "PBEsol": 0.31}, "spin_in_its_sphere_in_HSE06": {"s": 0.188, "p": 0.114, "d": 0.012}, "isotropic_a_MHz": {"HSE06": 3854, "DD-PBE0": 3835, "r²SCAN": 3931, "PBEsol": 3916}, "axial_b_MHz": {"HSE06": 74.2, "DD-PBE0": 77.1, "r²SCAN": 73.1, "PBEsol": 63.1}, "principal_values_in_HSE06_MHz": [4002, 3780, 3780], "axis_of_b_in_HSE06": "0.00 0.00 1.00", "quadrupole_coupling_eQVzz/h_MHz": {"HSE06": -4.19, "DD-PBE0": -5.32, "r²SCAN": -4.34, "PBEsol": 0.42}, "η_in_HSE06": 0.0}, {"nucleus": "¹⁷⁷Hf", "count": 1, "role": "the defect's own", "place_Å": "0.00 0.00 1.33", "from_the_nearest_atom_with_the_most_spin_Å": 2.67, "neighbours": "6 O at 2.04 to 2.09 Å", "spin_on_each_atom": {"HSE06": 0.217, "DD-PBE0": 0.221, "r²SCAN": 0.213, "PBEsol": 0.195}, "spin_in_its_sphere_in_HSE06": {"s": 0.003, "p": 0.003, "d": 0.197}, "isotropic_a_MHz": {"HSE06": 37.0, "DD-PBE0": 37.2, "r²SCAN": 30.4}, "axial_b_MHz": {"HSE06": 5.9, "DD-PBE0": 5.91, "r²SCAN": 4.99, "PBEsol": 6.25}, "principal_values_in_HSE06_MHz": [48.7, 31.1, 31.1], "axis_of_b_in_HSE06": "0.00 0.00 1.00"}, {"nucleus": "¹⁷O", "count": 3, "place_Å": "-1.77 0.00 0.31", "from_the_nearest_atom_with_the_most_spin_Å": 2.42, "neighbours": "2 Al at 1.80 Å and 1 Hf at 2.04 Å", "spin_on_each_atom": {"HSE06": 0.102, "DD-PBE0": 0.102, "r²SCAN": 0.102, "PBEsol": 0.102}, "spin_in_its_sphere_in_HSE06": {"s": 0.006, "p": 0.067}, "isotropic_a_MHz": {"HSE06": -56.0, "DD-PBE0": -58.1, "r²SCAN": -61.5, "PBEsol": -49.2}, "core's_part_of_a_in_HSE06_MHz": 11.4, "axial_b_MHz": {"HSE06": -14.9, "DD-PBE0": -15.0, "r²SCAN": -15.3, "PBEsol": -14.6}, "principal_values_in_HSE06_MHz": [-85.9, -41.3, -40.9], "axis_of_b_in_HSE06": "-0.70 0.10 0.70", "quadrupole_coupling_eQVzz/h_MHz": {"HSE06": -2.97, "DD-PBE0": -3.0, "r²SCAN": -2.85, "PBEsol": -2.72}, "η_in_HSE06": 0.49}, {"nucleus": "¹⁷O", "count": 3, "place_Å": "-0.98 1.46 -1.96", "from_the_nearest_atom_with_the_most_spin_Å": 1.87, "neighbours": "3 Al at 1.85 to 2.00 Å and 1 Ga at 1.87 Å", "spin_on_each_atom": {"HSE06": 0.027, "DD-PBE0": 0.027, "r²SCAN": 0.028, "PBEsol": 0.032}, "spin_in_its_sphere_in_HSE06": {"s": 0.004, "p": 0.02}, "isotropic_a_MHz": {"HSE06": -35.0, "DD-PBE0": -34.0, "r²SCAN": -36.4, "PBEsol": -41.0}, "core's_part_of_a_in_HSE06_MHz": 2.97, "axial_b_MHz": {"HSE06": -4.57, "DD-PBE0": -4.5, "r²SCAN": -4.72, "PBEsol": -5.01}, "principal_values_in_HSE06_MHz": [-44.1, -30.5, -30.3], "axis_of_b_in_HSE06": "-0.50 0.69 -0.53", "quadrupole_coupling_eQVzz/h_MHz": {"HSE06": 2.63, "DD-PBE0": 2.64, "r²SCAN": 2.53, "PBEsol": 2.5}, "η_in_HSE06": 0.68}, {"nucleus": "²⁷Al", "count": 3, "place_Å": "0.01 2.89 1.12", "from_the_nearest_atom_with_the_most_spin_Å": 3.79, "neighbours": "6 O at 1.80 to 2.00 Å", "spin_on_each_atom": {"HSE06": 0.003, "DD-PBE0": 0.003, "r²SCAN": 0.003, "PBEsol": 0.004}, "spin_in_its_sphere_in_HSE06": {"s": 0.001, "p": 0.001, "d": 0.001}, "isotropic_a_MHz": {"HSE06": 11.4, "DD-PBE0": 10.7, "r²SCAN": 11.5, "PBEsol": 14.9}, "axial_b_MHz": {"HSE06": 0.79, "DD-PBE0": 0.79, "r²SCAN": 0.79, "PBEsol": 0.8}, "principal_values_in_HSE06_MHz": [13.0, 10.9, 10.4], "axis_of_b_in_HSE06": "-0.55 0.81 0.21", "quadrupole_coupling_eQVzz/h_MHz": {"HSE06": -5.01, "DD-PBE0": -5.06, "r²SCAN": -4.8, "PBEsol": -4.78}, "η_in_HSE06": 0.84}, {"nucleus": "²⁷Al", "count": 3, "place_Å": "-2.40 1.39 -3.26", "from_the_nearest_atom_with_the_most_spin_Å": 3.37, "neighbours": "6 O at 1.84 to 1.99 Å", "spin_on_each_atom": {"HSE06": 0.001, "DD-PBE0": 0.001, "r²SCAN": 0.001, "PBEsol": 0.002}, "spin_in_its_sphere_in_HSE06": {"p": 0.001}, "isotropic_a_MHz": {"HSE06": 4.11, "DD-PBE0": 3.73, "r²SCAN": 4.24, "PBEsol": 6.21}, "axial_b_MHz": {"HSE06": 0.45, "DD-PBE0": 0.45, "r²SCAN": 0.45, "PBEsol": 0.49}, "principal_values_in_HSE06_MHz": [5.02, 3.73, 3.59], "axis_of_b_in_HSE06": "0.71 0.01 0.70", "quadrupole_coupling_eQVzz/h_MHz": {"HSE06": -3.05, "DD-PBE0": -3.07, "r²SCAN": -2.93, "PBEsol": -2.96}, "η_in_HSE06": 0.86}, {"nucleus": "¹⁷O", "count": 3, "place_Å": "-3.16 -0.13 2.47", "from_the_nearest_atom_with_the_most_spin_Å": 4.95, "neighbours": "4 Al at 1.86 to 1.99 Å", "spin_on_each_atom": {"HSE06": 0.004, "DD-PBE0": 0.004, "r²SCAN": 0.004, "PBEsol": 0.005}, "spin_in_its_sphere_in_HSE06": {"p": 0.003}, "isotropic_a_MHz": {"HSE06": -3.6, "DD-PBE0": -3.37, "r²SCAN": -4.18, "PBEsol": -5.07}, "core's_part_of_a_in_HSE06_MHz": 0.4, "axial_b_MHz": {"HSE06": -0.66, "DD-PBE0": -0.64, "r²SCAN": -0.73, "PBEsol": -0.79}, "principal_values_in_HSE06_MHz": [-4.93, -2.99, -2.89], "axis_of_b_in_HSE06": "-0.54 -0.04 0.84", "quadrupole_coupling_eQVzz/h_MHz": {"HSE06": 3.11, "DD-PBE0": 3.12, "r²SCAN": 3.01, "PBEsol": 2.92}, "η_in_HSE06": 0.41}, {"nucleus": "²⁷Al", "count": 3, "place_Å": "-2.45 1.40 -0.60", "from_the_nearest_atom_with_the_most_spin_Å": 2.91, "neighbours": "6 O at 1.80 to 2.00 Å", "spin_on_each_atom": {"HSE06": -0.001, "DD-PBE0": -0.001, "r²SCAN": -0.001, "PBEsol": 0.0}, "spin_in_its_sphere_in_HSE06": {"p": -0.001}, "isotropic_a_MHz": {"HSE06": -3.18, "DD-PBE0": -3.21, "r²SCAN": -3.19, "PBEsol": -3.32}, "axial_b_MHz": {"HSE06": 0.52, "DD-PBE0": 0.52, "r²SCAN": 0.51, "PBEsol": 0.5}, "principal_values_in_HSE06_MHz": [-3.81, -3.59, -2.15], "axis_of_b_in_HSE06": "0.82 -0.56 0.12", "quadrupole_coupling_eQVzz/h_MHz": {"HSE06": -4.25, "DD-PBE0": -4.29, "r²SCAN": -4.06, "PBEsol": -4.05}, "η_in_HSE06": 0.54}], "agreement_between_methods": {"about": "Each is against HSE06. The overlap is 1 − Σ|s − s′|/Σ(|s| + |s′|) over all atoms, and is 1 where their spins are the same. The counts and the mean are over the shells above that have a principal value of 5 MHz or more in HSE06, and the mean is of the changes' sizes, in the principal value whose axis lies nearest to that of HSE06's largest.", "DD-PBE0": {"overlap_of_the_atoms'_spins": 0.99, "shells_with_the_same_sign_of_a": "6 of 6", "same_strongest_shell": true, "mean_change_in_the_largest_principal_value_percent": 3}, "r²SCAN": {"overlap_of_the_atoms'_spins": 0.99, "shells_with_the_same_sign_of_a": "6 of 6", "same_strongest_shell": true, "mean_change_in_the_largest_principal_value_percent": 6}, "PBEsol": {"overlap_of_the_atoms'_spins": 0.96, "shells_with_the_same_sign_of_a": "6 of 6", "same_strongest_shell": true, "mean_change_in_the_largest_principal_value_percent": 16}}, "host_crystal": {"space_group": "R-3c", "primitive_cell_Å": ["-4.7596 0.0000 0.0000", "2.3798 -4.1219 0.0000", "-2.3798 1.3740 4.3321"], "supercell_matrix": [[-2, -3, -1], [0, 2, -1], [3, 0, -1]], "nearest_image_Å": 12.7}, "run_times": ["a rough start in PBEsol or PBEsol+U, an HSE06 relaxation, and the couplings in HSE06 and then in the three other methods, in VASP (190 atoms): 2,481 s on 16 vCPUs (Intel Xeon)."]}